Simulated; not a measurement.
{"formula": "C11H13N5O5", "space_group": "P1", "property": "electric field gradients and quadrupole couplings", "method": {"name": "r²SCAN+rVV10", "program": "dft", "known_error": "In our tests on 74 crystals, 83 quadrupole couplings of various elements lay typically 10% from the measured ones, and within 25% four times in five, though small ones can be far off."}, "notes": ["The gradients are for atoms at rest. Vzz is the tensor's principal value of largest size. A coupling is the size of eQVzz/h, for the isotope's tabulated quadrupole moment Q (Stone, IAEA, INDC(NDS)-0833, 2021). A site's number counts its element's sites in the structure's order.", "Our tests had no ²H, and no ¹⁴N in a molecule. Where water or a CH₃, NH₃ or NH₄ group turns, a measured coupling is an average, and can be far smaller.", "The remaining notes are on the crystal's structure and ground state.", "In a crystal of molecules, the gap in r²SCAN+rVV10 was typically 35 to 45% narrower than by G₀W₀ in our tests."], "caution": "Some of these results are doubtful; see the notes after them.", "structure": {"cell": {"a": 4.837, "b": 8.766, "c": 13.885, "alpha": 106.2, "beta": 94.4, "gamma": 92.03}, "sites": [["C", "1a", 0, 0, 0], ["C", "1a", 0.0033, 0.4859, 0.2508], ["C", "1a", 0.0137, 0.5631, 0.3631], ["C", "1a", 0.0118, 0.0757, 0.9194], ["C", "1a", 0.0239, 0.221, 0.772], ["C", "1a", 0.1691, 0.7241, 0.3724], ["C", "1a", 0.1936, 0.0319, 0.8425], ["C", "1a", 0.268, 0.5496, 0.1166], ["C", "1a", 0.2797, 0.5413, 0.224], ["C", "1a", 0.4688, 0.0954, 0.5134], ["C", "1a", 0.6139, 0.0725, 0.3394], ["C", "1a", 0.6367, 0.0315, 0.4312], ["C", "1a", 0.6377, 0.1823, 0.0623], ["C", "1a", 0.6547, 0.4, 0.8368], ["C", "1a", 0.6993, 0.917, 0.5984], ["C", "1a", 0.69, 0.5274, 0.7101], ["C", "1a", 0.7887, 0.5688, 0.8854], ["C", "1a", 0.8037, 0.4744, 0.6072], ["C", "1a", 0.8198, 0.9155, 0.4423], ["C", "1a", 0.8393, 0.2016, 0.9209], ["C", "1a", 0.9075, 0.6056, 0.7961], ["C", "1a", 0.9396, 0.8955, 0.2783], ["H", "1a", 0.0209, 0.2794, 0.7128], ["H", "1a", 0.0697, 0.841, 0.2195], ["H", "1a", 0.1086, 0.5541, 0.7833], ["H", "1a", 0.145, 0.6479, 0.1077], ["H", "1a", 0.163, 0.4381, 0.0692], ["H", "1a", 0.1436, 0.512, 0.4855], ["H", "1a", 0.2856, 0.7697, 0.4459], ["H", "1a", 0.3845, 0.8552, 0.8863], ["H", "1a", 0.3337, 0.2435, 0.3744], ["H", "1a", 0.4435, 0.4658, 0.2373], ["H", "1a", 0.4448, 0.1969, 0.2509], ["H", "1a", 0.3997, 0.0694, 0.6541], ["H", "1a", 0.4917, 0.8963, 0.7763], ["H", "1a", 0.4763, 0.3771, 0.875], ["H", "1a", 0.5176, 0.6038, 0.7076], ["H", "1a", 0.5331, 0.6606, 0.9833], ["H", "1a", 0.5915, 0.4625, 0.0507], ["H", "1a", 0.6376, 0.4628, 0.5468], ["H", "1a", 0.7857, 0.016, 0.1267], ["H", "1a", 0.8086, 0.5787, 0.3914], ["H", "1a", 0.8348, 0.5306, 0.2114], ["H", "1a", 0.8939, 0.359, 0.596], ["H", "1a", 0.9373, 0.7329, 0.8075], ["H", "1a", 0.9467, 0.5725, 0.9469], ["H", "1a", 0.9508, 0.6873, 0.61], ["H", "1a", 0.9752, 0.3567, 0.2322], ["O", "1a", 0.0243, 0.5822, 0.6001], ["O", "1a", 0.1439, 0.8919, 0.0104], ["O", "1a", 0.1797, 0.4754, 0.4138], ["O", "1a", 0.2905, 0.1926, 0.5141], ["O", "1a", 0.3451, 0.6988, 0.2953], ["O", "1a", 0.4661, 0.2228, 0.1248], ["O", "1a", 0.534, 0.5706, 0.0831], ["O", "1a", 0.579, 0.674, 0.9185], ["O", "1a", 0.5776, 0.388, 0.736], ["O", "1a", 0.7143, 0.8639, 0.6729], ["N", "1a", 0.1948, 0.1096, 0.7694], ["N", "1a", 0.3706, 0.9194, 0.8356], ["N", "1a", 0.4465, 0.1783, 0.3205], ["N", "1a", 0.5189, 0.0337, 0.5942], ["N", "1a", 0.6661, 0.2587, 0.99], ["N", "1a", 0.77, 0.9998, 0.2632], ["N", "1a", 0.8052, 0.0598, 0.0659], ["N", "1a", 0.8567, 0.8602, 0.5213], ["N", "1a", 0.8474, 0.2723, 0.8432], ["N", "1a", 0.9741, 0.8492, 0.3626]], "relaxed_in": "r²SCAN+rVV10", "starting_structure": "a measured one from the Crystallography Open Database"}, "values": {"sites": {"C1": {"Vzz_1e21_V_per_m2": 3.03, "asymmetry": 0.68}, "C2": {"Vzz_1e21_V_per_m2": -0.7, "asymmetry": 0.9}, "C3": {"Vzz_1e21_V_per_m2": 2.86, "asymmetry": 0.61}, "C4": {"Vzz_1e21_V_per_m2": 0.193, "asymmetry": 0.58}, "C5": {"Vzz_1e21_V_per_m2": -3.49, "asymmetry": 0.89}, "C6": {"Vzz_1e21_V_per_m2": -3.81, "asymmetry": 0.87}, "C7": {"Vzz_1e21_V_per_m2": 3.1, "asymmetry": 0.49}, "C8": {"Vzz_1e21_V_per_m2": 3.64, "asymmetry": 0.23}, "C9": {"Vzz_1e21_V_per_m2": 4.72, "asymmetry": 0.16}, "C10": {"Vzz_1e21_V_per_m2": 2.97, "asymmetry": 0.75}, "C11": {"Vzz_1e21_V_per_m2": 3.16, "asymmetry": 0.45}, "C12": {"Vzz_1e21_V_per_m2": -0.21, "asymmetry": 0.98}, "C13": {"Vzz_1e21_V_per_m2": 2.61, "asymmetry": 0.65}, "C14": {"Vzz_1e21_V_per_m2": -3.91, "asymmetry": 0.85}, "C15": {"Vzz_1e21_V_per_m2": 2.64, "asymmetry": 0.68}, "C16": {"Vzz_1e21_V_per_m2": 4.69, "asymmetry": 0.22}, "C17": {"Vzz_1e21_V_per_m2": 2.93, "asymmetry": 0.53}, "C18": {"Vzz_1e21_V_per_m2": 3.79, "asymmetry": 0.32}, "C19": {"Vzz_1e21_V_per_m2": -2.72, "asymmetry": 0.84}, "C20": {"Vzz_1e21_V_per_m2": -2.73, "asymmetry": 0.76}, "C21": {"Vzz_1e21_V_per_m2": 0.8, "asymmetry": 0.79}, "C22": {"Vzz_1e21_V_per_m2": -3.52, "asymmetry": 0.91}, "H1": {"Vzz_1e21_V_per_m2": 2.75, "asymmetry": 0.08, "isotope": "2H", "quadrupole_coupling_size_MHz": 0.19, "highest_NQR_line_MHz": 0.146}, "H2": {"Vzz_1e21_V_per_m2": 2.74, "asymmetry": 0.06, "isotope": "2H", "quadrupole_coupling_size_MHz": 0.19, "highest_NQR_line_MHz": 0.145}, "H3": {"Vzz_1e21_V_per_m2": 2.73, "asymmetry": 0.0, "isotope": "2H", "quadrupole_coupling_size_MHz": 0.188, "highest_NQR_line_MHz": 0.141}, "H4": {"Vzz_1e21_V_per_m2": 2.66, "asymmetry": 0.06, "isotope": "2H", "quadrupole_coupling_size_MHz": 0.184, "highest_NQR_line_MHz": 0.14}, "H5": {"Vzz_1e21_V_per_m2": 2.66, "asymmetry": 0.09, "isotope": "2H", "quadrupole_coupling_size_MHz": 0.184, "highest_NQR_line_MHz": 0.142}, "H6": {"Vzz_1e21_V_per_m2": 3.07, "asymmetry": 0.16, "isotope": "2H", "quadrupole_coupling_size_MHz": 0.212, "highest_NQR_line_MHz": 0.168}, "H7": {"Vzz_1e21_V_per_m2": 2.67, "asymmetry": 0.04, "isotope": "2H", "quadrupole_coupling_size_MHz": 0.184, "highest_NQR_line_MHz": 0.14}, "H8": {"Vzz_1e21_V_per_m2": 3.21, "asymmetry": 0.11, "isotope": "2H", "quadrupole_coupling_size_MHz": 0.221, "highest_NQR_line_MHz": 0.172}, "H9": {"Vzz_1e21_V_per_m2": 3.28, "asymmetry": 0.13, "isotope": "2H", "quadrupole_coupling_size_MHz": 0.227, "highest_NQR_line_MHz": 0.177}, "H10": {"Vzz_1e21_V_per_m2": 2.71, "asymmetry": 0.04, "isotope": "2H", "quadrupole_coupling_size_MHz": 0.187, "highest_NQR_line_MHz": 0.142}, "H11": {"Vzz_1e21_V_per_m2": 2.94, "asymmetry": 0.17, "isotope": "2H", "quadrupole_coupling_size_MHz": 0.203, "highest_NQR_line_MHz": 0.161}, "H12": {"Vzz_1e21_V_per_m2": 2.72, "asymmetry": 0.19, "isotope": "2H", "quadrupole_coupling_size_MHz": 0.188, "highest_NQR_line_MHz": 0.15}, "H13": {"Vzz_1e21_V_per_m2": 2.87, "asymmetry": 0.18, "isotope": "2H", "quadrupole_coupling_size_MHz": 0.198, "highest_NQR_line_MHz": 0.157}, "H14": {"Vzz_1e21_V_per_m2": 2.65, "asymmetry": 0.04, "isotope": "2H", "quadrupole_coupling_size_MHz": 0.183, "highest_NQR_line_MHz": 0.139}, "H15": {"Vzz_1e21_V_per_m2": 2.62, "asymmetry": 0.05, "isotope": "2H", "quadrupole_coupling_size_MHz": 0.181, "highest_NQR_line_MHz": 0.138}, "H16": {"Vzz_1e21_V_per_m2": 3.36, "asymmetry": 0.16, "isotope": "2H", "quadrupole_coupling_size_MHz": 0.232, "highest_NQR_line_MHz": 0.183}, "H17": {"Vzz_1e21_V_per_m2": 3.07, "asymmetry": 0.16, "isotope": "2H", "quadrupole_coupling_size_MHz": 0.212, "highest_NQR_line_MHz": 0.168}, "H18": {"Vzz_1e21_V_per_m2": 2.63, "asymmetry": 0.06, "isotope": "2H", "quadrupole_coupling_size_MHz": 0.181, "highest_NQR_line_MHz": 0.139}, "H19": {"Vzz_1e21_V_per_m2": 2.84, "asymmetry": 0.18, "isotope": "2H", "quadrupole_coupling_size_MHz": 0.196, "highest_NQR_line_MHz": 0.156}, "H20": {"Vzz_1e21_V_per_m2": 2.63, "asymmetry": 0.07, "isotope": "2H", "quadrupole_coupling_size_MHz": 0.182, "highest_NQR_line_MHz": 0.139}, "H21": {"Vzz_1e21_V_per_m2": 2.65, "asymmetry": 0.02, "isotope": "2H", "quadrupole_coupling_size_MHz": 0.183, "highest_NQR_line_MHz": 0.138}, "H22": {"Vzz_1e21_V_per_m2": 2.67, "asymmetry": 0.05, "isotope": "2H", "quadrupole_coupling_size_MHz": 0.184, "highest_NQR_line_MHz": 0.14}, "H23": {"Vzz_1e21_V_per_m2": 2.86, "asymmetry": 0.01, "isotope": "2H", "quadrupole_coupling_size_MHz": 0.198, "highest_NQR_line_MHz": 0.149}, "H24": {"Vzz_1e21_V_per_m2": 2.67, "asymmetry": 0.07, "isotope": "2H", "quadrupole_coupling_size_MHz": 0.185, "highest_NQR_line_MHz": 0.142}, "H25": {"Vzz_1e21_V_per_m2": 3.65, "asymmetry": 0.15, "isotope": "2H", "quadrupole_coupling_size_MHz": 0.252, "highest_NQR_line_MHz": 0.199}, "H26": {"Vzz_1e21_V_per_m2": 2.8, "asymmetry": 0.0, "isotope": "2H", "quadrupole_coupling_size_MHz": 0.193, "highest_NQR_line_MHz": 0.145}, "O1": {"Vzz_1e21_V_per_m2": -16.6, "asymmetry": 0.9, "isotope": "17O", "quadrupole_coupling_size_MHz": 10.3, "highest_NQR_line_MHz": 2.76}, "O2": {"Vzz_1e21_V_per_m2": -14.4, "asymmetry": 0.31, "isotope": "17O", "quadrupole_coupling_size_MHz": 8.91, "highest_NQR_line_MHz": 2.62}, "O3": {"Vzz_1e21_V_per_m2": 15.9, "asymmetry": 0.98, "isotope": "17O", "quadrupole_coupling_size_MHz": 9.85, "highest_NQR_line_MHz": 2.62}, "O4": {"Vzz_1e21_V_per_m2": -14.6, "asymmetry": 0.3, "isotope": "17O", "quadrupole_coupling_size_MHz": 9.05, "highest_NQR_line_MHz": 2.67}, "O5": {"Vzz_1e21_V_per_m2": 18.1, "asymmetry": 0.93, "isotope": "17O", "quadrupole_coupling_size_MHz": 11.2, "highest_NQR_line_MHz": 3.0}, "O6": {"Vzz_1e21_V_per_m2": -13.8, "asymmetry": 0.51, "isotope": "17O", "quadrupole_coupling_size_MHz": 8.56, "highest_NQR_line_MHz": 2.46}, "O7": {"Vzz_1e21_V_per_m2": -15.4, "asymmetry": 0.98, "isotope": "17O", "quadrupole_coupling_size_MHz": 9.54, "highest_NQR_line_MHz": 2.53}, "O8": {"Vzz_1e21_V_per_m2": -16.3, "asymmetry": 0.97, "isotope": "17O", "quadrupole_coupling_size_MHz": 10.1, "highest_NQR_line_MHz": 2.68}, "O9": {"Vzz_1e21_V_per_m2": 18.3, "asymmetry": 0.91, "isotope": "17O", "quadrupole_coupling_size_MHz": 11.3, "highest_NQR_line_MHz": 3.04}, "O10": {"Vzz_1e21_V_per_m2": -12.4, "asymmetry": 0.71, "isotope": "17O", "quadrupole_coupling_size_MHz": 7.69, "highest_NQR_line_MHz": 2.13}, "N1": {"Vzz_1e21_V_per_m2": -7.14, "asymmetry": 0.34, "Vzz_axis": "at 57° to its shortest bond (to C)", "isotope": "14N", "quadrupole_coupling_size_MHz": 3.53, "highest_NQR_line_MHz": 2.95}, "N2": {"Vzz_1e21_V_per_m2": -4.88, "asymmetry": 0.63, "Vzz_axis": "at 89° to the line to its nearest atom, an H", "isotope": "14N", "quadrupole_coupling_size_MHz": 2.41, "highest_NQR_line_MHz": 2.19}, "N3": {"Vzz_1e21_V_per_m2": -5.07, "asymmetry": 0.57, "Vzz_axis": "at 90° to the line to its nearest atom, an H", "isotope": "14N", "quadrupole_coupling_size_MHz": 2.51, "highest_NQR_line_MHz": 2.24}, "N4": {"Vzz_1e21_V_per_m2": -5.58, "asymmetry": 0.46, "Vzz_axis": "at 88° to the line to its nearest atom, an H", "isotope": "14N", "quadrupole_coupling_size_MHz": 2.76, "highest_NQR_line_MHz": 2.38}, "N5": {"Vzz_1e21_V_per_m2": 5.74, "asymmetry": 0.96, "Vzz_axis": "at 32° to its shortest bond (to C)", "isotope": "14N", "quadrupole_coupling_size_MHz": 2.84, "highest_NQR_line_MHz": 2.81}, "N6": {"Vzz_1e21_V_per_m2": -7.19, "asymmetry": 0.36, "Vzz_axis": "at 57° to its shortest bond (to C)", "isotope": "14N", "quadrupole_coupling_size_MHz": 3.56, "highest_NQR_line_MHz": 2.99}, "N7": {"Vzz_1e21_V_per_m2": -5.82, "asymmetry": 0.4, "Vzz_axis": "at 89° to the line to its nearest atom, an H", "isotope": "14N", "quadrupole_coupling_size_MHz": 2.88, "highest_NQR_line_MHz": 2.45}, "N8": {"Vzz_1e21_V_per_m2": -6.57, "asymmetry": 0.74, "Vzz_axis": "at 58° to its shortest bond (to C)", "isotope": "14N", "quadrupole_coupling_size_MHz": 3.25, "highest_NQR_line_MHz": 3.04}, "N9": {"Vzz_1e21_V_per_m2": -5.47, "asymmetry": 0.1, "Vzz_axis": "at 90° to its shortest bond (to C)", "isotope": "14N", "quadrupole_coupling_size_MHz": 2.7, "highest_NQR_line_MHz": 2.09}, "N10": {"Vzz_1e21_V_per_m2": -5.38, "asymmetry": 0.05, "Vzz_axis": "at 89° to its shortest bond (to C)", "isotope": "14N", "quadrupole_coupling_size_MHz": 2.66, "highest_NQR_line_MHz": 2.03}}}, "ground_state": {"method": "r²SCAN+rVV10", "program": "dft", "energy_above_hull_meV_per_atom": 180, "magnetic_order": "none"}, "notes_on_the_results": {"notes": ["By Löwdin's projections, N1's p orbital along the axis of Vzz holds 1.56 electrons, and the two across it 1.19 each on average; N6's p orbital along the axis of Vzz holds 1.57 electrons, and the two across it 1.19 each on average; N8's p orbital along the axis of Vzz holds 1.57 electrons, and the two across it 1.23 each on average. These counts move charge from anions to cations, so they compare only between sites with like neighbours, and to about 0.03 electron. In our tests such counts followed large changes of a gradient, but not always those of about 10%.", "Where the asymmetry is near 1, Vzz's sign and axis say little."]}, "run_times": {"this_property": ["r²SCAN+rVV10 single point with electric field gradients (68 atoms, 96 k-points): 95 s on 16 vCPUs (Intel Xeon).", "r²SCAN+rVV10 single point (68 atoms, 96 k-points): 2.1 min on 16 vCPUs (Intel Xeon).", "Together these used 59 vCPU-minutes."]}}